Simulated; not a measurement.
{"series": "Guests making the same hops into vacancies of amorphous Ta₇₅Si₂₅, in which only the guest changes", "guest": "Mg", "host": "amorphous Ta₇₅Si₂₅", "what": "One Mg atom on a site of Ta, hopping into a vacancy of that site's element beside it. A real glass needn't diffuse by vacancies, which can close up, above all when it's warm.", "method": "Plane-wave PAW DFT in our DFT code, in neutral cells at the host's own lattice, with a Gaussian smearing of 0.1 eV and no vibrational terms. r²SCAN relaxed the atoms to about 0.025 eV/Å, and ran climbing-image elastic bands to 0.06, at the one k-point (¼, ¼, ¼) and without the program's default test that a top has only one unstable direction. Its energies are single points with a search for lower electronic states, on a shifted 2×2×2 mesh, with a smooth cutoff centred on 510 eV, and are extrapolated to no smearing. PBEsol and RPBE have the same structures, scaled to the host's volume in that functional, with no relaxation or search of their own, so a very low barrier can come out negative. They start from r²SCAN's state, or for a foreign guest from V to Ni afresh, with a moment on it.", "search": "The learned potential PET-MAD-S 1.6 tried 24 random vacancies, each with up to three of its nearest like atoms. 19 stayed open at both ends of a hop with a barrier, and each took its easiest such hop. r²SCAN ran 12 of them for the host's own atom, and these are among those that it confirmed. So they aren't a fair sample of all its sites, and probably favour that atom over a guest. A guest starts from that atom's band. The potential also relaxed three bowed paths for it, and r²SCAN ran the lowest that went another way, if that was about as low. Other neighbours' hops, and the vacancy's way back round the guest, weren't tried.", "definitions": "The substitution energy is that of exchanging a host atom for the guest, with both elements as reservoirs. It and the binding count from any lower state to which the host relaxed once its atom was put back (host_settled_by_eV). A vacancy's formation energy is against its own element too. The binding is positive where the guest makes the vacancy cheaper to form. The barrier is the path's top over its start. The activation over the host's own atom is the guest's barrier, less that atom's on the same hop and less the binding. An element's reference is its crystal, relaxed in each functional: hexagonal close-packed Mg; body-centred cubic Ta. A rate is (kT/h) exp(−barrier/kT), with that prefactor assumed, for a guest that is already at the start. It ignores the hop back, and so is no rate of diffusion. Neighbours lie within 0.45 Å of the sum of the two covalent radii. Charges and volumes are Bader's, and are null where the program warned of unstable basins at or beside the guest, and for Be, whose charges proved erratic. Moments are Hirshfeld's, and in a host that is otherwise no magnet a small one on the cell alone may be an artefact. atoms_near lists those within 3.6 Å of the guest, by their x, y and z from it in Å. band is at the one k-point, and gives each image's distance of the guest from its start in Å, and its energy in eV. Of the other bands, an unfinished one was usually stopped as too high, so its top is no saddle, and one to no well ends under 0.05 eV below its top. band's_warnings are the program's own codes. estimated_change_at_a_relaxed_volume_eV comes from the pressures and the bulk modulus, and isn't included in any value.", "lab_check": "This sort of host hasn't been checked. In metallic glasses, changes between guests in the main method's mean activation over the host's own atom missed those in measured activation energies of diffusion by 105% of their size.", "known_errors": "Sites differ, and one guest's barriers in one host scatter by a median 60% of their mean. A missed path leaves a barrier too high. Twice as many bowed paths from another seed moved 48 barriers by a mean of 0.000 eV (0.0% of their mean size). Going from the one k-point to the mesh moved 1309 barriers of voids and vacancies by a mean of 0.05 eV (5% of their mean size), and a 3×3×3 mesh then moved 16 voids' barriers by a mean of 0.02 eV (1% of their mean size). VASP's r²SCAN, on the same structures, differed from 23 barriers by a mean of 0.005 eV (0.5% of their mean size). The test of a top's order left 13 voids' barriers unchanged, 12 of them in metallic glasses. Three more, in trial cells of nitrides, gave no comparison, as the repeat found a lower start. No larger cell was tried.", "the_host": {"cells": "3 periodic cells with no surface, chosen from four or five for a low energy and no strong Bragg peak, though so small a cell can be partly ordered or demixed. Learned potentials quenched them from the melt (NEP89, under 1 GPa, at about 4 and 60 K/ps). The learned PET-MAD-S 1.6 annealed each briefly and kept whichever of 770 or more local disturbances, swaps of unlike atoms among them, lowered it, and r²SCAN relaxed it to about zero stress. Such a glass can still settle further, and a deposited film can be more porous, less pure or crystalline.", "atoms_in_a_cell": {"Si": 25, "Ta": 75}, "in_r²SCAN_without_spin": {"density_g_cm3": 13.92, "one_cell's_rough_bulk_modulus_GPa": 210, "states_at_the_Fermi_level_per_eV_and_atom": 0.59, "mean_Bader_charges_e": {"Si": -1.31, "Ta": 0.44}}}, "over_the_hops": {"on_Ta_sites": {"substitution_energy_eV": {"count": 4, "mean": {"r²SCAN": 1.11, "PBEsol": 1.09, "RPBE": 1.07}, "r²SCAN's_range": [0.68, 1.46], "r²SCAN's_standard_error": 0.16, "methods'_agreement_beyond_0.05_eV": {"on_each_member's_sign": {"agree": 4, "disagree": 0}, "on_each_pair's_order": {"agree": 5, "disagree": 0, "too_close_to_tell": 1}}}, "binding_to_the_vacancy_eV": {"count": 3, "mean": {"r²SCAN": 0.36, "PBEsol": 0.37, "RPBE": 0.36}, "r²SCAN's_range": [0.1, 0.51], "r²SCAN's_standard_error": 0.13, "methods'_agreement_beyond_0.05_eV": {"on_each_member's_sign": {"agree": 3, "disagree": 0}, "on_each_pair's_order": {"agree": 2, "disagree": 0, "too_close_to_tell": 1}}}, "barrier_eV": {"count": 3, "mean": {"r²SCAN": 0.17, "PBEsol": 0.13, "RPBE": 0.15}, "r²SCAN's_range": [0.09, 0.27], "r²SCAN's_standard_error": 0.05, "methods'_agreement_beyond_0.05_eV": {"on_each_member's_sign": {"agree": 2, "disagree": 0, "too_close_to_tell": 1}, "on_each_pair's_order": {"agree": 3, "disagree": 0}}}, "activation_over_the_host's_own_atom_eV": {"count": 3, "mean": {"r²SCAN": -0.7, "PBEsol": -0.67, "RPBE": -0.69}, "r²SCAN's_range": [-1.03, -0.41], "r²SCAN's_standard_error": 0.18, "methods'_agreement_beyond_0.05_eV": {"on_each_member's_sign": {"agree": 3, "disagree": 0}, "on_each_pair's_order": {"agree": 3, "disagree": 0}}}}}, "hops": [{"hop": 1, "cell": 1, "between_sites_of": "Ta", "doubts": ["Some of these results are doubtful; see the notes after them."], "barrier_eV": {"r²SCAN": 0.15, "PBEsol": 0.1, "RPBE": 0.13}, "end_over_start_eV": {"r²SCAN": 0.12, "PBEsol": 0.04, "RPBE": 0.09}, "substitution_energy_eV": {"r²SCAN": 0.68, "PBEsol": 0.7, "RPBE": 0.7}, "binding_to_the_vacancy_eV": {"r²SCAN": 0.48, "PBEsol": 0.51, "RPBE": 0.51}, "activation_over_the_host's_own_atom_eV": {"r²SCAN": -0.41, "PBEsol": -0.43, "RPBE": -0.45}, "barrier_of_the_host's_own_atom_eV": {"r²SCAN": 0.08, "PBEsol": 0.02, "RPBE": 0.08}, "vacancy's_formation_energy_with_no_guest_eV": {"r²SCAN": 2.82, "PBEsol": 2.83, "RPBE": 2.61}, "log10_of_the_hop's_rate_per_s": {"100 °C": {"r²SCAN": 10.9, "PBEsol": 11.5, "RPBE": 11.1, "spread": 0.6}, "400 °C": {"r²SCAN": 12.1, "PBEsol": 12.4, "RPBE": 12.1, "spread": 0.3}}, "in_r²SCAN": {"with_no_vacancy": {"distance_from_the_site_Å": 0.3, "neighbours": {"Si": {"count": 2, "shortest_Å": 2.66, "mean_Å": 2.66}, "Ta": {"count": 10, "shortest_Å": 2.72, "mean_Å": 2.98}}, "charge_e": 1.54, "volume_Å³": 5.2, "moment_μB": 0.0}, "at_the_start": {"neighbours": {"Si": {"count": 1, "shortest_Å": 2.67, "mean_Å": 2.67}, "Ta": {"count": 8, "shortest_Å": 2.84, "mean_Å": 3.01}}, "charge_e": 1.54, "volume_Å³": 6.1, "moment_μB": 0.0, "atoms_near": "Si -1.09 -1.47 -1.94; Ta 1.06 0.63 -2.56; Ta -2.23 0.34 1.77; Ta 2.36 1.53 0.57; Ta -1.87 -2.14 0.59; Si -1.98 2.24 0.08; Ta 0.26 -1.23 2.73; Ta -0.04 2.19 2.08; Ta 0.27 2.86 -1.20; Si 2.92 -0.71 -1.17; Ta -2.03 0.89 -2.67"}, "at_the_top": {"neighbours": {"Si": {"count": 2, "shortest_Å": 2.68, "mean_Å": 2.71}, "Ta": {"count": 6, "shortest_Å": 2.83, "mean_Å": 3.05}}, "charge_e": 1.55, "volume_Å³": 6.3, "moment_μB": 0.0, "atoms_near": "Si -1.67 -0.66 -1.98; Si 2.44 0.04 -1.26; Ta -0.26 -0.48 2.77; Ta -2.46 -1.40 0.52; Ta 1.78 2.27 0.51; Ta 0.49 1.39 -2.57; Ta -2.64 1.04 1.68; Si 1.70 -2.08 2.03; Ta 3.13 -0.14 1.28; Ta -0.40 -3.27 1.37; Ta -0.57 2.93 2.01"}, "moving_most_across_the_top": "the guest", "at_the_end": {"neighbours": {"Si": {"count": 3, "shortest_Å": 2.58, "mean_Å": 2.73}, "Ta": {"count": 8, "shortest_Å": 2.89, "mean_Å": 3.13}}, "charge_e": 1.57, "volume_Å³": 6.2, "moment_μB": 0.0}, "jump_Å": 1.71, "neighbours_left_behind": 4, "other_atoms_that_moved_over_1_Å": [], "band": [[0.0, 0.0], [0.3, 0.04], [0.5, 0.06], [0.9, 0.1], [1.1, 0.1], [1.5, 0.06], [1.7, 0.04]], "moved_with_spin": false, "rise_in_the_cell's_pressure_from_start_to_top_GPa": -0.14, "estimated_change_at_a_relaxed_volume_eV": {"barrier": 0.0}}, "notes_on_the_results": {"doubts": ["The end lies under 0.05 eV below the top, on the band or in the single points, so the guest may fall straight back."]}}, {"hop": 2, "cell": 1, "between_sites_of": "Ta", "barrier_eV": {"r²SCAN": 0.09, "PBEsol": 0.04, "RPBE": 0.07}, "end_over_start_eV": {"r²SCAN": -0.8, "PBEsol": -0.93, "RPBE": -0.7}, "substitution_energy_eV": {"r²SCAN": 1.46, "PBEsol": 1.38, "RPBE": 1.33}, "binding_to_the_vacancy_eV": {"r²SCAN": 0.51, "PBEsol": 0.49, "RPBE": 0.48}, "activation_over_the_host's_own_atom_eV": {"r²SCAN": -1.03, "PBEsol": -0.96, "RPBE": -0.96}, "barrier_of_the_host's_own_atom_eV": {"r²SCAN": 0.61, "PBEsol": 0.51, "RPBE": 0.55}, "vacancy's_formation_energy_with_no_guest_eV": {"r²SCAN": 3.33, "PBEsol": 3.31, "RPBE": 3.03}, "log10_of_the_hop's_rate_per_s": {"100 °C": {"r²SCAN": 11.7, "PBEsol": 12.4, "RPBE": 12.0, "spread": 0.7}, "400 °C": {"r²SCAN": 12.5, "PBEsol": 12.9, "RPBE": 12.7, "spread": 0.4}}, "in_r²SCAN": {"with_no_vacancy": {"distance_from_the_site_Å": 0.1, "neighbours": {"Si": {"count": 3, "shortest_Å": 2.49, "mean_Å": 2.58}, "Ta": {"count": 10, "shortest_Å": 2.84, "mean_Å": 3.13}}, "charge_e": 1.57, "volume_Å³": 5.2, "moment_μB": 0.0}, "at_the_start": {"neighbours": {"Si": {"count": 3, "shortest_Å": 2.55, "mean_Å": 2.6}, "Ta": {"count": 9, "shortest_Å": 2.83, "mean_Å": 3.18}}, "charge_e": 1.55, "volume_Å³": 5.8, "moment_μB": 0.0, "atoms_near": "Si -1.98 1.16 1.13; Si 1.91 0.08 1.80; Si -1.55 -1.00 -1.88; Ta 0.46 -2.64 -0.91; Ta 2.33 1.61 -0.44; Ta -0.34 2.95 -0.66; Ta -2.84 -1.30 0.36; Ta -0.03 2.10 2.46; Ta 3.00 -0.99 -0.72; Ta -2.73 1.28 -1.29; Ta 0.89 -2.28 2.52; Ta -1.74 -0.77 2.96"}, "at_the_top": {"neighbours": {"Si": {"count": 3, "shortest_Å": 2.53, "mean_Å": 2.75}, "Ta": {"count": 6, "shortest_Å": 2.71, "mean_Å": 3.02}}, "charge_e": 1.55, "volume_Å³": 6.1, "moment_μB": 0.0, "atoms_near": "Si -1.77 -1.33 -1.22; Ta 2.22 1.51 0.31; Si -2.00 0.88 1.73; Ta -0.52 2.80 0.01; Ta 0.36 -2.85 -0.18; Si 1.66 -0.13 2.40; Ta 2.87 -1.11 -0.06; Ta -2.87 1.04 -0.64; Si -1.31 1.91 -2.41; Ta -2.94 -1.52 1.06"}, "moving_most_across_the_top": "the guest", "at_the_end": {"neighbours": {"Si": {"count": 3, "shortest_Å": 2.58, "mean_Å": 2.77}, "Ta": {"count": 9, "shortest_Å": 2.82, "mean_Å": 3.08}}, "charge_e": 1.56, "volume_Å³": 5.7, "moment_μB": 0.0}, "jump_Å": 2.15, "neighbours_left_behind": 6, "other_atoms_that_moved_over_1_Å": [], "band": [[0.0, 0.0], [0.3, 0.03], [0.7, 0.08], [1.2, -0.07], [1.7, -0.46], [2.0, -0.72], [2.2, -0.84], [2.1, -0.85]], "moved_with_spin": false, "rise_in_the_cell's_pressure_from_start_to_top_GPa": 0.0, "estimated_change_at_a_relaxed_volume_eV": {"barrier": 0.0}}}, {"hop": 3, "cell": 2, "between_sites_of": "Ta", "no_barrier": "From both sites the guest relaxed to within 1 Å of one place, so it makes no hop between them.", "no_binding": "The guest's places with and without the vacancy are 2.7 Å apart, so the difference between two sites would count as binding.", "doubts": ["At the start, the guest lies over 1 Å from its place in the hop of the host's own atom."], "substitution_energy_eV": {"r²SCAN": 1.13, "PBEsol": 1.14, "RPBE": 1.13}, "barrier_of_the_host's_own_atom_eV": {"r²SCAN": 0.41, "PBEsol": 0.32, "RPBE": 0.41}, "vacancy's_formation_energy_with_no_guest_eV": {"r²SCAN": 3.22, "PBEsol": 3.25, "RPBE": 3.02}, "in_r²SCAN": {"with_no_vacancy": {"distance_from_the_site_Å": 0.2, "neighbours": {"Si": {"count": 1, "shortest_Å": 2.42, "mean_Å": 2.42}, "Ta": {"count": 11, "shortest_Å": 2.61, "mean_Å": 2.99}}, "charge_e": 1.52, "volume_Å³": 5.1, "moment_μB": 0.0}, "at_the_start": {"neighbours": {"Si": {"count": 3, "shortest_Å": 2.67, "mean_Å": 2.82}, "Ta": {"count": 10, "shortest_Å": 2.77, "mean_Å": 3.09}}, "charge_e": 1.54, "volume_Å³": 5.7, "moment_μB": 0.0, "atoms_near": "Si -1.48 1.92 -1.12; Ta -0.13 -0.01 -2.77; Ta -1.08 0.27 2.60; Si -2.39 -1.30 0.94; Si 1.28 -0.74 2.51; Ta 2.02 1.53 1.47; Ta -0.19 -2.56 1.52; Ta 2.43 -1.68 0.49; Ta 1.15 2.50 -1.52; Ta -1.60 -2.44 -1.33; Ta -0.68 2.96 1.12; Ta 3.07 0.38 -1.31; Ta -2.84 -0.09 -2.01"}}}, {"hop": 4, "cell": 3, "between_sites_of": "Ta", "barrier_eV": {"r²SCAN": 0.27, "PBEsol": 0.25, "RPBE": 0.24}, "end_over_start_eV": {"r²SCAN": -0.06, "PBEsol": -0.04, "RPBE": -0.05}, "substitution_energy_eV": {"r²SCAN": 1.19, "PBEsol": 1.15, "RPBE": 1.13}, "binding_to_the_vacancy_eV": {"r²SCAN": 0.1, "PBEsol": 0.1, "RPBE": 0.1}, "activation_over_the_host's_own_atom_eV": {"r²SCAN": -0.66, "PBEsol": -0.62, "RPBE": -0.64}, "barrier_of_the_host's_own_atom_eV": {"r²SCAN": 0.83, "PBEsol": 0.76, "RPBE": 0.78}, "vacancy's_formation_energy_with_no_guest_eV": {"r²SCAN": 1.88, "PBEsol": 1.84, "RPBE": 1.73}, "log10_of_the_hop's_rate_per_s": {"100 °C": {"r²SCAN": 9.3, "PBEsol": 9.5, "RPBE": 9.7, "spread": 0.4}, "400 °C": {"r²SCAN": 11.1, "PBEsol": 11.3, "RPBE": 11.4, "spread": 0.3}}, "in_r²SCAN": {"with_no_vacancy": {"distance_from_the_site_Å": 0.1, "neighbours": {"Si": {"count": 4, "shortest_Å": 2.5, "mean_Å": 2.66}, "Ta": {"count": 9, "shortest_Å": 2.68, "mean_Å": 3.04}}, "charge_e": 1.57, "volume_Å³": 5.0, "moment_μB": 0.0}, "at_the_start": {"neighbours": {"Si": {"count": 4, "shortest_Å": 2.48, "mean_Å": 2.68}, "Ta": {"count": 7, "shortest_Å": 2.91, "mean_Å": 3.04}}, "charge_e": 1.58, "volume_Å³": 5.5, "moment_μB": 0.0, "atoms_near": "Si -0.20 -0.65 2.39; Si -0.28 -0.70 -2.41; Si 2.75 0.40 0.15; Ta -2.62 -0.47 1.17; Ta 1.16 2.62 0.56; Si -0.51 2.54 -1.39; Ta 2.07 -1.62 -1.38; Ta 1.78 1.22 -2.09; Ta -2.72 0.47 -1.42; Ta -1.78 2.37 0.97; Ta 1.94 -2.02 1.67; Ta 2.27 0.72 2.66"}, "at_the_top": {"neighbours": {"Si": {"count": 2, "shortest_Å": 2.44, "mean_Å": 2.46}, "Ta": {"count": 8, "shortest_Å": 2.8, "mean_Å": 3.17}}, "charge_e": 1.56, "volume_Å³": 5.8, "moment_μB": 0.0, "atoms_near": "Si -0.06 0.18 -2.44; Si 0.06 0.31 2.45; Ta -2.45 0.43 1.29; Ta 2.32 -0.82 -1.34; Ta 2.18 -1.19 1.75; Ta -2.47 1.32 -1.34; Ta 0.57 -3.06 -0.13; Si 2.91 1.18 0.23; Ta 1.95 2.02 -2.00; Ta -2.24 -1.37 -2.31; Ta -0.36 -2.29 2.67"}, "moving_most_across_the_top": "the guest", "at_the_end": {"neighbours": {"Si": {"count": 2, "shortest_Å": 2.58, "mean_Å": 2.66}, "Ta": {"count": 9, "shortest_Å": 2.72, "mean_Å": 3.06}}, "charge_e": 1.55, "volume_Å³": 5.7, "moment_μB": 0.0}, "jump_Å": 1.94, "neighbours_left_behind": 5, "other_atoms_that_moved_over_1_Å": [], "band": [[0.0, 0.0], [0.3, 0.07], [0.4, 0.13], [0.9, 0.25], [1.2, 0.19], [1.5, 0.06], [1.8, -0.07], [1.9, -0.1]], "moved_with_spin": false, "rise_in_the_cell's_pressure_from_start_to_top_GPa": 0.09, "estimated_change_at_a_relaxed_volume_eV": {"barrier": 0.01}}}], "run_times": ["r²SCAN relaxations and elastic bands in our DFT code, for a hop into a vacancy, 3 runs (99 atoms): 36 to 43 s each on one H200.", "searches for lower electronic states, and single points in r²SCAN, PBEsol and RPBE, in our DFT code, 6 runs (99 to 100 atoms): 44 to 132 s each on one H200.", "a search for paths on the learned potential PET-MAD-S 1.6, 4 runs (99 atoms): 109 to 485 s each on 4 vCPUs (AMD EPYC, Intel Xeon).", "r²SCAN relaxations and elastic bands in our DFT code, for a hop into a vacancy, 5 runs (99 atoms): 29 to 42 s each on one H100.", "searches for lower electronic states, and single points in r²SCAN, PBEsol and RPBE, in our DFT code, 9 runs (99 to 100 atoms): 48 to 144 s each on one H100.", "r²SCAN relaxations in our DFT code, of a guest on the host's site, 4 runs (100 atoms): 400 to 690 s each on 8 vCPUs (AMD EPYC, Intel Xeon).", "r²SCAN relaxation of an element's crystal in our DFT code, 2 runs (1 to 2 atoms): 7 to 11 s each on 8 vCPUs (AMD EPYC).", "PBEsol relaxation of an element's crystal in our DFT code, 2 runs (1 to 2 atoms): 6 to 8 s each on 8 vCPUs (AMD EPYC).", "RPBE relaxation of an element's crystal in our DFT code, 2 runs (1 to 2 atoms): 7 to 9 s each on 8 vCPUs (AMD EPYC)."]}